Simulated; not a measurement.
{"formula": "AgInTe2", "space_group": "I-42d", "property": "point defect", "of": {"defect": "Ag on In's site"}, "method": {"name": "r²SCAN+rVV10 supercell at one k-point, searched from several starting structures in PBEsol, corrected for its size, and set against HSE06's band edges", "program": "VASP 6.6.1, with our DFT code for the band edges and the permittivity, and pydefect 0.10.1 for the correction", "known_error": "This sort of defect wasn't checked systematically, but donors' levels deeper than 0.1 eV were 0.4 eV from measured ones on average, and anion vacancies' 0.6 eV; formation energies were 0.5 eV off for Schottky and Frenkel pairs, nearly all in halides, and a like calculation of neutral oxygen vacancies was 0.8 eV off."}, "notes": ["Charges from +2 to −4 were calculated, in a supercell of 48 atoms whose images lie 12.1 Å apart. There, at one mean-value k-point, away from Γ, VASP relaxed 19 defect structures with PBEsol, and then, with r²SCAN+rVV10, the best at each charge that the defect held. A relaxation stops, often at its first step in the second functional, once it is predicted to gain under 4 meV more in the first or 8 meV in the second, and that gain is counted. One that runs out of steps may have up to 50 meV left. The size correction (after Kumagai and Oba) uses a static permittivity of 11.9 to 12.6 by axis.", "Where Ag has a partly filled d or f shell, its levels are less sure, since r²SCAN misplaces such a shell.", "The remaining notes are on the crystal's structure and ground state.", "r²SCAN+rVV10 puts Cu's and Ag's filled d levels too high, so such a compound's gap is typically 0.6 to 1.1 eV too narrow, and can close.", "With spin–orbit coupling a gap in r²SCAN+rVV10 is usually too narrow, so it needn't be nearer the real one than the gap without."], "caution": "Some of these results are doubtful; see the notes after them.", "structure": {"cell": {"a": 6.476, "c": 12.758}, "sites": [["Ag", "4a", 0, 0, 0], ["In", "4b", 0, 0, 0.5], ["Te", "8d", 0.2457, 0.25, 0.125]], "relaxed_in": "r²SCAN+rVV10", "starting_structure": "a measured one from the Crystallography Open Database"}, "values": {"host_band_gap_eV": 0.99, "stable_charges": [0, -1, -2], "transition_levels": [{"charges": "0/-1", "above_valence_band_eV": 0.12, "below_conduction_band_eV": 0.87, "kind": "probably a shallow acceptor"}, {"charges": "-1/-2", "above_valence_band_eV": 0.44, "below_conduction_band_eV": 0.55}], "formation_energy_with_fermi_level_at_valence_band_top_eV": {"0": 1.3, "-1": 1.42, "-2": 1.86}, "formation_energy_with_fermi_level_in_mid_gap_eV": 0.87, "growth_for_these_energies": {"favours_the_defect": "most", "chemical_potentials_from_elements_at_0_K_eV": {"Ag": -0.12, "In": -1.18}, "in_equilibrium_with": ["elemental Te", "solid Ag₂Te from our own calculations"]}, "opposite_growth": {"chemical_potentials_from_elements_at_0_K_eV": {"Ag": 0.0, "In": -0.45}, "in_equilibrium_with": ["solid InTe (structure by analogy)"], "adds_to_formation_energy_eV": 0.6}, "unpaired_electrons": {"0": 0, "-1": 1, "-2": 0}}, "ground_state": {"method": "r²SCAN+rVV10", "program": "our DFT code", "energy_above_hull_meV_per_atom": 0, "magnetic_order": "none"}, "notes_on_the_results": {"notes": ["Aligned by the mean electrostatic potential, HSE06's valence-band top lies 0.27 eV below r²SCAN+rVV10's, and its conduction-band bottom 0.18 eV above r²SCAN+rVV10's, whose gap is 0.54 eV with the supercell's settings. These values leave out spin–orbit coupling, which narrows the ground state's gap by 0.19 eV. Unless it is said below, a deep level stays put while those edges move, so its depth changes by that edge's shift.", "At a charge of 0 and −1 the hole has a wide orbital made of the band's own states, so that hole's energy is counted from the valence-band top, and moves with it from r²SCAN to HSE06.", "At a charge of −2, it has 4 Te at 2.75 Å, where In had 4 Te at 2.81 Å. At a charge of −1, with one unpaired electron and 33% of the atoms' spin on two Te and one Ag, it has 4 Te at 2.75 Å, where In had 4 Te at 2.81 Å. At a charge of 0, it has 4 Te at 2.75 Å, where In had 4 Te at 2.81 Å.", "The following capture's numbers are only for information, and aren't settled, since a carrier has a wide orbital, which so small a cell confines. At a charge of −1 the defect can capture an electron from the conduction-band bottom, which frees 0.55 eV. The atoms then move, by 1.2 amu^½ Å in mass-weighted distance, and give 0.06 eV to phonons, so the emission peaks at 0.49 eV. Of that relaxation, 0.04 eV is the correction for the cell's size, mostly for the ions' polarisation beyond it. The motion and its forces are only those within the cell. They relax too little within the cell for the phonons' energy to be told from noise, but by a classical estimate the band is 0.13 eV wide at half its height at 300 K. As it came, that energy is 16 meV, for a Huang–Rhys factor of 3.5, which is only for information. The two states' parabolas cross 1.1 eV up, which is the classical barrier to capture without light. Any error in HSE06's gap passes into these energies.", "With the Fermi level at the valence-band top, the formation energy is 1.81 eV at a charge of +2 and 1.43 eV at +1. By these runs those charges are never stable, and in a larger cell the defect may not keep them.", "With the Fermi level less than 0.06 eV below the conduction-band bottom its energy is below zero, so it would form until it had pushed the Fermi level back.", "The level (0/−1) is probably shallow, since nearly all of its depth is the correction for the cell's size. Only the nearest neighbours are listed, so longer bonds may be left out."]}, "run_times": {"this_property": ["Our DFT code, r²SCAN single point, 2 runs (8 atoms): 7 s (32 k-points) and 9 s (147 k-points) on 4 vCPUs (Intel Xeon 6975P-C).", "Our DFT code, r²SCAN single point with band energies, 3 runs (8 atoms): from 8 s (5×5×5 k-mesh, bands at 3 k-points) to 17 s (5×5×5 k-mesh, bands at 61 k-points) on 4 vCPUs, summing to 37 s.", "Our DFT code, HSE06 single point, 2 runs (8 atoms, 75 k-points): 43 to 45 s each on 16 vCPUs (AMD EPYC).", "Our DFT code, r²SCAN DFPT Γ-point phonons, permittivity and Born charges with their ground state (8 atoms, 147 k-points, 147-point k-mesh for the density and further k-points of its own for the field's response): 68 s on 16 vCPUs (AMD EPYC).", "pydefect, finite-size charge corrections, 21 runs: 2 to 3 s each on 4 vCPUs, summing to 50 s.", "Its runs, timed or not, include those on the perfect crystal, and any on an element, but not those behind its hull of competing phases."]}}